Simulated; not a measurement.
{"formula": "FeCo2B", "space_group": "Pnma", "property": "pair of antisites", "of": {"defect": "Co and Fe on each other's sites", "charge": 0}, "method": {"name": "r²SCAN supercell, relaxed in a fixed cell", "program": "dft", "known_error": "It wasn't checked against measurement; in seven tests a larger cell changed it by up to 0.34 eV, and may change it by more where the two atoms aren't neighbours or leave their sites."}, "notes": ["Those differ slightly, which adds to the error of any difference between the runs, and can by itself fail a check.", "Two nearby atoms of unlike elements, from among B, Co and Fe, were exchanged in a ferromagnetic supercell of 96 atoms that repeats every 9.5 Å, and all atoms were relaxed in the fixed cell.", "The remaining notes are on the crystal's structure and ground state.", "r²SCAN puts the magnetic metals Cr, Fe and Co too low in energy beside many of their compounds, so one that has been made can seem unstable, most of all where that element is among its competing phases.", "r²SCAN can give a metal moments that are too large, or that the real one lacks, and can choose the wrong order."], "values": {"energy_to_exchange_two_nearby_atoms_eV": 0.19}, "structure": {"cell": {"a": 5.256, "b": 6.523, "c": 4.44}, "sites": [["Fe", "4c", 0.0196, 0.25, 0.1226], ["Co", "8d", 0.1785, 0.0523, 0.656], ["B", "4c", 0.3886, 0.25, 0.9203]], "relaxed_in": "r²SCAN", "starting_structure": "a calculated one from the Materials Project"}, "ground_state": {"method": "r²SCAN", "program": "dft", "energy_above_hull_meV_per_atom": 74, "magnetic_order": "ferromagnetic"}, "notes_on_the_results": {"notes": ["The cheapest pair that stays exchanged is Co–Fe (2.44 Å), whose exchange takes 0.19 eV.", "The mean distance to the atoms that were nearest to each site goes from 2.12 to 2.14 Å with Fe on Co's site (3 B, which end at 2.05 to 2.26 Å) and from 2.14 to 2.05 Å with Co on Fe's site (2 B).", "The exchanged atoms' moments: Fe +2.4 μB, against +2.8 on its own site; Co +1.5 μB, against +1.5 on its own site. Each is counted in a sphere whose size follows the atom's shortest bond, so part of a change can come from that. It changes the crystal's net moment by −0.52 μB.", "A learned potential (PET-OMat) gave DFT its first guesses, and found no other low minimum by pushing the atoms around this pair, leaving aside any in which it goes back. Also relaxed: Co–Fe (2.53 Å), at the same energy; Co–Fe (2.58 Å), 0.05 eV higher; B–Fe (2.51 Å), 3.50 eV higher. B–Co (2.02 Å) and B–Fe (2.14 Å) don't count, since on relaxing one of the two atoms goes back to its own site. Further pairs were relaxed only with that potential, which puts B–Co (2.06 Å) and B–Co (2.26 Å) higher, though it can misrank them."]}, "run_times": {"this_property": ["The learned potential PET-OMat, relaxations of a supercell with an antisite pair, 2 runs (96 atoms): 44 s (7 defect positions) and 58 s (1 defect position) on 16 vCPUs (AMD EPYC).", "r²SCAN relaxation in a fixed cell, 6 runs (96 atoms, 18 k-points, spin-polarised): from 5.1 min (4 steps) to 13 min (13 steps) on 16 vCPUs, summing to 50 min.", "r²SCAN relaxation in a fixed cell, 2 runs (96 atoms, 18 k-points, spin-polarised): 9 s (5 steps) and 9 s (4 steps) on one H100 GPU.", "r²SCAN single point, with its SCF unconverged, 5 runs (96 atoms, 18 k-points, spin-polarised): 35 min to 1.9 h each on 16 vCPUs, summing to 5.9 h.", "r²SCAN single point, 7 runs (96 atoms, 18 k-points, spin-polarised): 3.8 to 6.9 min each on one H100 GPU, summing to 35 min.", "r²SCAN single point, 4 runs (spin-polarised): from 7 s (96 atoms, 18 k-points) to 35 s (96 atoms, 175 k-points) on one H100 GPU, summing to 58 s.", "r²SCAN single point (16 atoms, 108 k-points, spin-polarised): 19 s on 4 vCPUs (AMD EPYC 9R45).", "r²SCAN single point, 3 runs (96 atoms, 175 k-points, spin-polarised): 12 to 15 min each on 32 vCPUs, summing to 40 min.", "Together these used 130 vCPU-hours and 36 min of an H100.", "Its runs, timed or not, include those on the perfect crystal."]}}